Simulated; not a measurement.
{"formula": "Ca2Pd5In", "space_group": "I4/mmm", "property": "plasma frequency and Fermi velocity", "method": {"name": "r²SCAN", "program": "The DFT code and BoltzTraP2 26.3.1", "known_error": "In our tests on 28 metals, its plasma frequencies missed the measured ones by 13% in the median and were mostly too high, most of all in the magnets Fe and FeSn, at 1.7 and 2.6 times the measured."}, "notes": ["BoltzTraP2 interpolated the bands from 150 irreducible k-points. The sums over the Fermi surface are at 300 K, without spin–orbit coupling. The plasma frequency is Drude's, unscreened. All electrons are taken to have one mean free path λ, which isn't calculated. Correlations that make electrons heavier are left out."], "values": {"plasma_frequency_eV": 3.72, "rms_fermi_velocity_1e5_m_per_s": 6.37, "resistivity_times_mean_free_path_1e-16_ohm_m2": 24.0, "lowest_plasma_frequency_eV": 3.7, "highest_plasma_frequency_eV": 3.73, "resistivity_times_mean_free_path_along_best_axis_1e-16_ohm_m2": 23.6, "resistivity_times_mean_free_path_along_worst_axis_1e-16_ohm_m2": 24.8}, "structure": {"cell": {"a": 6.126, "c": 7.579}, "sites": [["Ca", "4c", 0, 0.5, 0], ["Pd", "2a", 0, 0, 0], ["Pd", "8f", 0.25, 0.25, 0.25], ["In", "2b", 0, 0, 0.5]], "relaxed_in": "r²SCAN", "starting_structure": "a calculated one from the Alexandria database"}, "ground_state": {"method": "r²SCAN", "program": "dft", "energy_above_hull_meV_per_atom": 62, "magnetic_order": "none"}, "notes_on_the_results": {"notes": ["The plasma frequency is 3.73 eV in the ab plane and 3.70 along c, with a root mean square of 3.72. On their own k-mesh, these sums have 0.23 states per eV and atom at the Fermi level.", "The resistivity times λ is 23.6 × 10⁻¹⁶ Ω m² in the ab plane and 24.8 along c, with a harmonic mean of 24.0."]}, "run_times": {"this_property": ["r²SCAN single point with band energies, 2 runs (8 atoms, 7×7×7 k-mesh): 17 s (bands at 59 k-points) and 23 s (bands at 150 k-points) on 4 vCPUs (AMD EPYC).", "r²SCAN single point with band energies (8 atoms, 7×7×7 k-mesh, bands at 320 k-points): 14 s on 16 vCPUs (AMD EPYC).", "BoltzTraP2, band interpolation and Boltzmann transport, 2 runs (8 atoms, 4 bands): 4 s (150 irreducible k-points) and 8 s (59 irreducible k-points) on 4 vCPUs (AMD EPYC).", "Together these used 7.2 vCPU-minutes."]}}